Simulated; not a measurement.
{"formula": "Ba8As3PCl4", "space_group": "R-3m", "property": "refractive index and optical absorption", "method": {"name": "r²SCAN+rVV10 by independent particles, moved to HSE06's gap, without excitons, local fields, phonons or spin–orbit coupling", "program": "dft", "known_error": "In our tests on 54 crystals with direct gaps over 1.2 eV, it missed the refractive index measured below the gap by 3% on average, while Abbe numbers were about a quarter too high, and absorption near the edge was often only half the measured."}, "notes": ["The onsets share the error of HSE06's gap. In our tests on 150 semiconductors to which it gave 1 to 4 eV, HSE06 missed the measured gap by 0.3 eV on average, and was up to about 1 eV too narrow in ionic ones.", "The remaining notes are on the crystal's structure and ground state.", "The gap in r²SCAN+rVV10 is typically 20 to 30% too narrow, by our tests."], "values": {"refractive_index_at_long_wavelengths": 2.36, "electronic_permittivity": 5.59, "refractive_index_at_589_nm": 2.7, "refractive_index_at_589_nm_by_polarisation": {"across c": 2.69, "along c": 2.72}, "birefringence_at_long_wavelengths": 0.014, "birefringence_at_589_nm": 0.028, "abbe_number": null, "onset_of_direct_absorption_at_1_per_μm_eV": 1.74, "onset_above_band_gap_eV": 0.02, "onset_of_direct_absorption_at_10_per_μm_eV": 2.45, "direct_absorption_at_589_nm_per_μm": 7.9, "efficiency_of_an_ideal_solar_cell_0.5_μm_thick_by_direct_absorption_percent": 27.7}, "structure": {"cell": {"a": 9.414, "c": 22.278}, "sites": [["Ba", "6c", 0, 0, 0.2439], ["Ba", "18h", 0.1651, 0.8349, 0.5767], ["As", "9d", 0.5, 0, 0.5], ["P", "3b", 0, 0, 0.5], ["Cl", "3a", 0, 0, 0], ["Cl", "9e", 0.5, 0, 0]], "relaxed_in": "r²SCAN+rVV10", "starting_structure": "a calculated one from the Alexandria database"}, "ground_state": {"method": "r²SCAN+rVV10", "program": "dft", "energy_above_hull_meV_per_atom": 1, "magnetic_order": "none"}, "notes_on_the_results": {"notes": ["Every transition is moved up by 0.45 eV, which makes the least direct gap 1.72 eV, as in HSE06. That is also its band gap. The calculated cell is nearly 4 copies of a smaller one, whose bands it folds together, so the least direct gap here may be an indirect gap of that smaller cell.", "The transition across r²SCAN+rVV10's least direct gap, at Γ in this cell's folded zone, is weak: its Kane energy 2|p|²/m is 0.39 eV, as a mean over polarisations (0.59 across c and 0.00 along c). Several states lie at each end, and the Kane energy is summed over those at one end. The first transition at that point whose mean Kane energy is 1 eV or more lies 0.74 eV higher.", "Some polarisation reaches 1 per μm at 1.73 eV, and at 1.87 eV all of them do, a spread of 0.14 eV. By axis, it is first reached at 1.73 eV across c and 1.87 eV along c.", "Up to 9 eV, the mean ε₂, smoothed by 0.1 eV, has 5 peaks, of which the lowest in energy and the most prominent are 4.3 at 2.9 eV, 4.5 at 4.0 eV, 5.8 at 5.6 eV and 5.6 at 6.6 eV.", "Light of 589 nm lies above the direct gap, so the index there is the real part of a complex one, which we haven't tested and which can change fast with the wavelength. The mean index doesn't rise from 656 nm to 486, where it is 2.80 and 2.76, so it has no Abbe number.", "Sunlight (AM1.5G) offers 21.9 mA/cm² above the band gap of 1.72 eV, of which a film 500 nm thick on a mirror, with no reflection at its front, absorbs 21.1. With only the radiative loss of a perfect absorber with that gap, a film's efficiency would be 27.7%."]}, "run_times": {"this_property": ["HSE06 single point with band energies (16 atoms, 3×3×3 k-mesh, bands at 3 k-points): 52 s on 16 vCPUs (Intel Xeon).", "r²SCAN+rVV10 single point with independent-particle optics (16 atoms, 3×3×3 k-mesh, 216 bands, k·p interpolation between the k-points): 1.8 min on 4 vCPUs (Intel Xeon).", "r²SCAN+rVV10 single point with independent-particle optics (16 atoms, 3×3×3 k-mesh, 1 k-point for the optics, 68 empty bands): 58 s on 4 vCPUs (Intel Xeon).", "Together these used 25 vCPU-minutes."]}}